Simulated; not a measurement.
{"formula": "La2YSb2", "space_group": "P4/mbm", "property": "magnetic ground state among collinear orders", "method": {"name": "r²SCAN+rVV10", "program": "dft", "known_error": "On metals with no moment on V to Ni or in an f shell in our tests, it told rightly whether a magnet has a net moment or is an antiferromagnet in 4 of 7, gave moments to 7 of 18 that have no magnetic order, and made weak magnets' moments several times too large. Its competing phases and elements may have used any of our builds. Put on one zero, their energies agreed within 0.13 meV per atom in nine of ten, but about one magnetic run in fifty ended in another state."}, "notes": ["The moments are spins alone, and a site's is that within a sphere whose radius is about 0.4 of its atom's shortest bond.", "The values with spin–orbit coupling rest on a further run, with no atom moved and the spins started along c. All the others leave it out.", "The polarisation is averaged over about 0.1 eV."], "caution": "Some of these results are doubtful; see the notes after them.", "structure": {"cell": {"a": 8.433, "c": 4.427}, "sites": [["La", "4g", 0.1511, 0.6511, 0], ["Y", "2b", 0, 0, 0.5], ["Sb", "4h", 0.346, 0.846, 0.5]], "relaxed_in": "r²SCAN+rVV10", "starting_structure": "a calculated one from the Open Quantum Materials Database"}, "values": {"magnetic_order": "ferromagnetic", "kind_of_order_is_decided_in_this_method": true, "net_moment_μB_per_formula_unit": 0.79, "magnetisation_T": 0.058, "site_moments_μB": {"La": 0.11, "Y": 0.13}, "spin_polarisation_at_fermi_level_percent": 58, "with_spin_orbit": {"net_spin_moment_μB_per_formula_unit": 0.86}, "without_it_on_the_same_k_points": {"net_spin_moment_μB_per_formula_unit": 0.86}, "list_of_orders": [{"order": "parallel spins", "energy_meV_per_magnetic_atom": 0}, {"order": "no moments", "energy_meV_per_magnetic_atom": 8.4}]}, "ground_state": {"method": "r²SCAN+rVV10", "program": "dft", "energy_above_hull_meV_per_atom": 4}, "notes_on_the_results": {"notes": ["By their coarse meshes of k-points, the list's energies can be several meV off.", "DFT often gives a metal weak moments that the real one lacks, so this one's may not be real.", "This is the lowest state found from six collinear starts. The list's distances and energies, per La or Y atom, are from rougher runs with fewer k-points, on the structure relaxed from parallel spins. With the full k-points, and relaxed only where that promised a gain, the best other state lies 6.0 meV per La or Y atom higher."]}}